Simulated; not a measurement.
{"formula": "AuInTe2", "space_group": "P-1", "property": "refractive index and optical absorption", "method": {"name": "r²SCAN+rVV10 by independent particles, moved to HSE06's gap, without excitons, local fields, phonons or spin–orbit coupling", "program": "dft", "known_error": "In our tests on 54 crystals with direct gaps over 1.2 eV, it missed the refractive index measured below the gap by 3% on average, while Abbe numbers were about a quarter too high, and absorption near the edge was often only half the measured."}, "notes": ["Local fields would lower the index and the absorption most for light polarised perpendicular to its layers. In our tests on four layered semiconductors, that index less the one within the layers was 0.2 to 0.6 too high, so a large birefringence may be half the real one, and a small one many times too small or of the wrong sign. If p, d or f levels of Au and Te form a band edge, spin–orbit coupling mixes them, which can brighten a weak or forbidden transition, though not one that parity forbids, and can shrink the spread between polarisations.", "Coordinates of k are in the reciprocal axes of the conventional cell.", "The remaining notes are on the crystal's structure and ground state.", "Without spin–orbit coupling, a narrow gap in r²SCAN+rVV10 of a compound of Sb, Te, Hg or Tl can be too wide as well as too narrow."], "caution": "Some of these results are doubtful; see the notes after them.", "structure": {"cell": {"a": 4.494, "b": 6.883, "c": 8.62, "alpha": 88.85, "beta": 106.81, "gamma": 94.26}, "sites": [["Au", "2i", 0.2211, 0.4512, 0.2214], ["In", "2i", 0.4376, 0.1717, 0.8042], ["Te", "2i", 0.1592, 0.756, 0.3915], ["Te", "2i", 0.3716, 0.7519, 0.8589]], "relaxed_in": "r²SCAN+rVV10", "starting_structure": "a calculated one from the Alexandria database"}, "values": {"refractive_index_at_long_wavelengths": 3.25, "electronic_permittivity": 10.6, "refractive_index_at_589_nm": 4.07, "refractive_index_at_589_nm_by_polarisation": {"at 50° from a": 3.78, "at 30° from c": 4.05, "at 32° from b": 4.36}, "birefringence_at_long_wavelengths": 0.36, "birefringence_at_589_nm": 0.585, "abbe_number": null, "onset_of_direct_absorption_at_1_per_μm_eV": 1.24, "onset_above_band_gap_eV": 0.5, "onset_of_direct_absorption_at_10_per_μm_eV": 2.1, "direct_absorption_at_589_nm_per_μm": 10, "efficiency_of_an_ideal_solar_cell_0.5_μm_thick_by_direct_absorption_percent": 15.5}, "measured": ["Measured on AuInTe2 (chalcopyrite, I-42d): refractive index 3.3 (film, at 650 nm).", "Measured on AuInTe2 (amorphous): refractive index 3.8 (film, at 650 nm)."], "ground_state": {"method": "r²SCAN+rVV10", "program": "dft", "energy_above_hull_meV_per_atom": 44, "magnetic_order": "none"}, "notes_on_the_results": {"notes": ["Every transition is moved up by 0.31 eV, which makes the least direct gap 1.19 eV, as in HSE06. The band gap in HSE06 is 0.74 eV, and without phonons nothing is absorbed between the two.", "The transition across r²SCAN+rVV10's least direct gap, at a point near k = (0.05, 0.09, −0.1), is weak: its Kane energy 2|p|²/m is 0.85 eV, as a mean over polarisations. The first transition at that point whose mean Kane energy is 1 eV or more lies 0.68 eV higher.", "Some polarisation reaches 1 per μm at 1.20 eV, and at 1.58 eV all of them do, a spread of 0.38 eV. The first polarisation lies at 33° from b and the last at 9° from c, 87° apart.", "Up to 8 eV, the mean ε₂, smoothed by 0.1 eV, has a peak of 16 at 3.6 eV.", "Light of 589 nm lies above the direct gap, so the index there is the real part of a complex one, which we haven't tested and which can change fast with the wavelength. The mean index rises by 0.2560 from 656 to 486 nm, for an Abbe number of 12.0, which doesn't count, since the crystal absorbs at or near those wavelengths.", "Sunlight (AM1.5G) offers 58.2 mA/cm² above the band gap of 0.74 eV, of which a film 500 nm thick on a mirror, with no reflection at its front, absorbs 37.2 by direct transitions. With only the radiative loss of a perfect absorber with that gap, a film's efficiency would be 15.5%. With so indirect a gap a real film also absorbs with a phonon's help, as silicon does, and could be far more efficient.", "Spin–orbit coupling, which is left out, narrows the least direct gap by 0.06 eV, and may move the onsets by as much.", "The onsets share the error of HSE06's gap. In our tests on 27 semiconductors to which it gave under 1 eV, HSE06 missed the measured gap by 0.2 eV on average.", "The remaining notes are on the crystal's structure and ground state.", "Another structure of this formula, one from OQMD in space group I-42m, lies 36 meV per atom below the crystal."]}, "run_times": {"this_property": ["HSE06 single point with band energies (8 atoms, 72 k-points, bands at 6 k-points): 43 s on 16 vCPUs (Intel Xeon).", "r²SCAN+rVV10 single point with independent-particle optics (8 atoms, 140 k-points, 70-point k-mesh for the optics, 109 bands, k·p interpolation between the k-points): 23 s on 16 vCPUs (Intel Xeon).", "r²SCAN+rVV10 single point with independent-particle optics (8 atoms, 140 k-points, 1 k-point for the optics, 14 empty bands): 16 s on 16 vCPUs (Intel Xeon).", "Together these used 22 vCPU-minutes."]}}